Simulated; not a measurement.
{"material": "amorphous SiO₂/largely crystalline HfO₂ with an oxide layer of 50% Cs and 50% Gd", "family": "dipole layers between amorphous silica and largely crystalline hafnia", "design": {"dopant": "Gd", "codopant": "Cs", "share": 50}, "added_cations_1e14_per_cm2": {"Cs": 3.63, "Gd": 3.63}, "method": "Learned potentials made this structure. NEP89 quenched the two films, and PET-MAD relaxed them, and then, with every mass set to 25 u, melted the middle of the stack at 5000 K, held it at 3200 K for 4.5 ps, cooled it to 1400 K in 9 ps and then to 100 K, and relaxed it. r²SCAN in VASP at 420 eV (PAW, Γ point, dipole correction) then relaxed it for up to 12 steps, towards 0.12 eV/Å. Atoms tagged 0 stayed where the potentials put them, and those tagged 2 moved as one body. A threshold shift is the vacuum step of a blank, which is the same stack with a layer of HfO₂, less this stack's. The learned potential is poor for open 4f shells, so it melted Y in place of Gd, and only the DFT relaxation tells the two apart. There Gd is trivalent, with its 4f electrons held in the core, so their levels are left out of the gap. Our DFT code has no PAW file of Eu, Gd or Yb with 4f in the core, so VASP calculated these cells. The undoped ones are our DFT code's.", "check_against_measurements": "This method missed its check: for six elements, differences between mean shifts were 0.32 V off, where 0.25 was allowed and predicting no change gives 0.44. That supports a large change's direction, and not its size. The other quantities are unchecked. No measured shift was compared for Cs. Measured with Gd alone, in other stacks: about −0.35 V from a cap of unknown dose, though +0.11 V without the gate's silicon overlayer (Caraveo-Frescas et al., Applied Physics Letters, 2012).", "limits": "There is no silicon channel, gate metal or fixed charge, and the layer was put at the interface by hand. The potentials have no explicit long-range electrostatics. PET-MAD's energies favour large dipoles more than r²SCAN's do, so it probably exaggerates differences between layers. The slab's free faces can set its gap. The melt's height is fixed by an assumed volume for each oxide, which the added thickness mostly repeats.", "note": "This is one small glass. Its step scatters from glass to glass by 0.6 to 1.2 V, depending on the layer, so only the mean of many is a prediction. A state's shares are of its weight inside VASP's PAW spheres, and another division would give other shares.", "zero_of_the_shifts": "The blank only adds HfO₂ to HfO₂, which should shift nothing, yet its vacuum step lies 0.26 ± 0.05 V from that of the stack with no layer, for an unknown cause. So the zero of these shifts is unsure by about that much, and those from the blank were mostly more negative than the measured ones.", "threshold_shift_of_all_cells_V": {"mean": -1.103, "standard_error": 0.09, "cells": 126, "mean_from_the_stack_with_no_layer": -0.842}, "r2SCAN": {"vacuum_step_hafnia_less_silica_eV": -0.32, "slab_gap_eV": 3.99, "highest_filled_state_shares": {"O": 0.97, "Si": 0.02, "Hf": 0.0, "Gd": 0.0, "Cs": 0.01}, "lowest_empty_state_shares": {"O": 0.51, "Si": 0.32, "Hf": 0.06, "Gd": 0.08, "Cs": 0.03}, "threshold_shift_V": -1.068, "largest_force_left_eV_per_angstrom": 0.271, "dopants": {"Cs": {"effective_coordination_number": 6.29, "oxygen_bond_angstrom": 3.187, "share_of_its_oxygens_on_Si": 0.78, "share_of_its_oxygens_on_Hf": 0.37}, "Gd": {"effective_coordination_number": 5.38, "oxygen_bond_angstrom": 2.29, "share_of_its_oxygens_on_Si": 0.16, "share_of_its_oxygens_on_Hf": 0.95}}, "Si_O_Si_bridges": 44, "oxygens_on_one_Si": 8, "O_O_bonds": 0}, "structure_from_the_learned_potentials": {"cell_angstrom": [10.5, 10.5, 30.0], "elements": "O O O Si O O Si Si O O O O O O Si O O Si Si O O O Si O O Si Si Si Si O O O Si Si O O O O O O O O O Si O Si O O O O O O Si Si Si O Si O Si O Si O O Si O Si Si O O O O O O O Hf O O O Hf O O O Hf O O O O Hf Hf Hf O Hf Hf Hf O Hf Hf O Hf O Hf Hf O O O Hf Hf O O O O O Hf O O O Hf O O O Hf Hf O Hf O Hf Hf O O O O O O O O O Hf O O O O O O O O Gd O Gd Gd O Cs Cs O Cs Cs O O O Gd O", "tags": "0010101110110011100001100000111101010111100011001100110001111111000011002121222112111212221121211121112122122111121222122221211111122211222212121111111111111111", "positions_angstrom": [[1.993, 1.491, 8.886], [4.124, 2.274, 7.489], [9.718, 4.747, 14.044], [9.264, 4.665, 5.964], [6.838, 7.939, 9.436], [5.684, 2.677, 5.457], [4.626, 9.966, 9.581], [1.1, 2.875, 12.64], [6.486, 4.239, 9.189], [8.797, 4.752, 7.519], [4.683, 5.568, 13.733], [0.63, 5.735, 9.658], [2.145, 7.383, 7.949], [10.11, 0.345, 8.641], [5.057, 4.476, 9.922], [8.871, 7.106, 13.815], [3.746, 3.571, 9.59], [0.971, 0.713, 7.878], [4.201, 2.12, 5.883], [4.209, 0.537, 5.521], [8.827, 8.846, 5.974], [2.321, 1.944, 12.049], [10.299, 9.853, 9.981], [0.707, 1.694, 6.595], [6.186, 9.282, 5.953], [2.077, 8.446, 6.716], [9.853, 7.606, 6.284], [4.667, 9.713, 6.342], [7.392, 9.484, 9.443], [4.373, 8.446, 10.089], [6.155, 10.376, 10.061], [5.308, 4.306, 11.501], [0.854, 7.152, 8.913], [2.718, 9.878, 14.301], [7.365, 2.613, 7.588], [4.164, 9.554, 14.727], [4.688, 10.034, 7.93], [3.528, 0.301, 10.405], [9.32, 5.679, 11.548], [0.636, 8.435, 9.907], [0.755, 0.185, 10.964], [10.065, 7.369, 7.91], [2.804, 2.816, 5.31], [7.881, 3.848, 8.506], [2.527, 9.858, 12.659], [0.822, 10.294, 15.754], [1.689, 9.894, 7.321], [1.978, 3.761, 7.587], [9.015, 3.77, 9.736], [1.567, 3.642, 13.978], [3.549, 8.567, 6.041], [7.71, 10.076, 7.977], [2.29, 0.437, 11.487], [10.126, 4.722, 10.532], [2.926, 2.761, 8.456], [8.186, 3.61, 5.291], [1.425, 3.113, 6.202], [5.9, 6.872, 11.689], [5.75, 5.484, 12.605], [4.136, 9.958, 18.903], [5.516, 7.301, 10.188], [9.853, 0.415, 15.574], [8.732, 9.623, 10.375], [8.765, 5.678, 13.109], [9.304, 6.249, 5.548], [7.235, 2.443, 5.966], [7.643, 9.903, 6.367], [7.726, 0.898, 5.675], [4.772, 6.024, 9.507], [0.679, 3.8, 11.329], [0.268, 4.088, 5.631], [0.856, 7.983, 5.732], [8.357, 4.831, 24.656], [6.442, 8.796, 17.495], [1.813, 3.079, 24.28], [1.225, 6.546, 17.11], [8.355, 1.332, 24.652], [0.341, 10.08, 22.895], [9.728, 8.329, 23.182], [3.864, 1.353, 20.905], [9.199, 10.36, 18.712], [0.339, 3.081, 22.893], [5.677, 8.573, 19.242], [6.975, 1.43, 17.367], [9.633, 4.737, 21.087], [3.064, 10.086, 22.697], [9.163, 2.901, 18.741], [1.813, 10.08, 24.282], [1.814, 6.578, 24.276], [7.064, 6.579, 24.284], [4.098, 3.244, 18.863], [2.918, 3.237, 20.476], [4.48, 8.331, 23.179], [2.932, 9.972, 20.497], [3.108, 8.332, 24.648], [8.416, 9.962, 20.542], [8.728, 6.597, 20.571], [1.988, 0.728, 14.999], [7.06, 3.079, 24.281], [8.289, 2.679, 15.269], [0.278, 1.241, 18.56], [3.215, 6.609, 20.516], [0.665, 1.33, 24.708], [2.047, 5.127, 19.928], [3.108, 4.829, 24.647], [9.727, 1.33, 23.181], [10.255, 2.91, 15.053], [5.916, 8.333, 24.709], [5.589, 3.078, 22.891], [1.101, 10.09, 17.366], [9.196, 1.35, 21.033], [4.304, 8.373, 21.088], [8.346, 3.197, 20.579], [3.066, 6.581, 22.693], [6.544, 10.367, 20.031], [5.592, 6.581, 22.894], [4.475, 1.329, 23.181], [0.666, 4.832, 24.706], [9.997, 6.588, 19.071], [8.315, 10.08, 22.698], [7.063, 10.08, 24.281], [9.725, 4.83, 23.181], [8.358, 8.33, 24.654], [7.87, 3.251, 17.087], [0.667, 8.327, 24.707], [5.606, 4.672, 19.238], [0.583, 8.041, 18.174], [10.315, 2.046, 13.178], [9.561, 8.261, 16.836], [4.348, 4.792, 21.06], [6.282, 4.387, 17.386], [8.314, 6.58, 22.698], [0.342, 6.579, 22.887], [5.915, 4.83, 24.706], [7.388, 5.185, 19.996], [9.661, 8.408, 21.114], [4.478, 4.829, 23.177], [5.914, 1.329, 24.707], [3.061, 3.075, 22.694], [3.106, 1.331, 24.657], [4.753, 6.604, 19.128], [8.311, 3.083, 22.697], [2.055, 8.069, 19.732], [5.594, 10.081, 22.888], [7.365, 8.014, 20.17], [0.426, 4.568, 18.408], [1.233, 0.175, 19.949], [8.105, 9.994, 16.822], [9.96, 6.504, 15.619], [0.605, 2.521, 16.921], [7.566, 1.923, 12.359], [4.352, 7.118, 16.074], [7.259, 5.042, 13.041], [2.216, 6.634, 12.529], [4.164, 2.876, 15.11], [1.24, 2.743, 19.558], [9.439, 4.667, 16.708], [6.49, 2.868, 19.992], [5.375, 1.329, 18.916], [1.398, 8.936, 14.929]]}, "structure_after_r2SCAN": {"cell_angstrom": [10.5, 10.5, 30.0], "elements": "O O O Si O O Si Si O O O O O O Si O O Si Si O O O Si O O Si Si Si Si O O O Si Si O O O O O O O O O Si O Si O O O O O O Si Si Si O Si O Si O Si O O Si O Si Si O O O O O O O Hf O O O Hf O O O Hf O O O O Hf Hf Hf O Hf Hf Hf O Hf Hf O Hf O Hf Hf O O O Hf Hf O O O O O Hf O O O Hf O O O Hf Hf O Hf O Hf Hf O O O O O O O O O Hf O O O O O O O O Gd O Gd Gd O Cs Cs O Cs Cs O O O Gd O", "tags": "0010101110110011100001100000111101010111100011001100110001111111000011002121222112111212221121211121112122122111121222122221211111122211222212121111111111111111", "positions_angstrom": [[1.993, 1.491, 8.886], [4.124, 2.274, 7.489], [9.853, 5.011, 14.161], [9.264, 4.665, 5.964], [6.816, 7.93, 9.43], [5.684, 2.677, 5.457], [4.601, 9.952, 9.58], [1.114, 2.904, 12.563], [6.473, 4.253, 9.141], [8.797, 4.752, 7.519], [4.78, 5.495, 13.775], [0.631, 5.731, 9.622], [2.145, 7.383, 7.949], [10.11, 0.345, 8.641], [5.073, 4.466, 9.927], [8.826, 7.295, 13.754], [3.769, 3.545, 9.599], [0.971, 0.713, 7.878], [4.201, 2.12, 5.883], [4.209, 0.537, 5.521], [8.827, 8.846, 5.974], [2.311, 1.924, 12.026], [10.274, 9.848, 9.981], [0.707, 1.694, 6.595], [6.186, 9.282, 5.953], [2.077, 8.446, 6.716], [9.853, 7.606, 6.284], [4.667, 9.713, 6.342], [7.37, 9.476, 9.44], [4.352, 8.425, 10.058], [6.13, 10.368, 10.057], [5.397, 4.302, 11.496], [0.854, 7.152, 8.913], [2.558, 9.95, 14.33], [7.365, 2.613, 7.588], [3.982, 9.548, 14.761], [4.688, 10.034, 7.93], [3.489, 0.253, 10.42], [9.442, 5.716, 11.604], [0.624, 8.442, 9.894], [0.71, 0.2, 10.961], [10.065, 7.369, 7.91], [2.804, 2.816, 5.31], [7.881, 3.848, 8.506], [2.397, 9.842, 12.688], [0.722, 10.607, 15.78], [1.689, 9.894, 7.321], [1.978, 3.761, 7.587], [8.99, 3.822, 9.757], [1.601, 3.702, 13.873], [3.549, 8.567, 6.041], [7.71, 10.076, 7.977], [2.245, 0.413, 11.492], [10.145, 4.743, 10.531], [2.926, 2.761, 8.456], [8.186, 3.61, 5.291], [1.425, 3.113, 6.202], [5.855, 6.874, 11.703], [5.826, 5.476, 12.619], [4.163, 10.525, 19.002], [5.496, 7.288, 10.19], [9.82, 0.856, 15.501], [8.709, 9.611, 10.368], [8.846, 5.813, 13.156], [9.304, 6.249, 5.548], [7.235, 2.443, 5.966], [7.643, 9.903, 6.367], [7.726, 0.898, 5.675], [4.763, 6.007, 9.51], [0.742, 3.79, 11.224], [0.268, 4.088, 5.631], [0.856, 7.983, 5.732], [8.374, 5.421, 24.728], [6.418, 9.318, 17.569], [1.83, 3.669, 24.352], [1.247, 7.062, 17.24], [8.372, 1.922, 24.723], [0.358, 10.67, 22.966], [9.745, 8.919, 23.253], [3.86, 1.935, 20.989], [9.235, 10.943, 18.817], [0.356, 3.671, 22.964], [5.69, 9.14, 19.335], [7.009, 2.014, 17.449], [9.663, 5.321, 21.148], [3.081, 10.676, 22.768], [9.194, 3.434, 18.826], [1.831, 10.67, 24.354], [1.831, 7.168, 24.347], [7.081, 7.169, 24.355], [4.111, 3.856, 18.976], [2.926, 3.831, 20.567], [4.497, 8.921, 23.25], [2.963, 10.554, 20.579], [3.125, 8.922, 24.72], [8.439, 10.544, 20.641], [8.735, 7.19, 20.67], [1.941, 0.89, 14.933], [7.078, 3.669, 24.352], [8.342, 3.179, 15.365], [0.299, 1.812, 18.622], [3.256, 7.184, 20.602], [0.682, 1.92, 24.78], [2.046, 5.702, 20.124], [3.125, 5.419, 24.718], [9.744, 1.92, 23.252], [10.273, 3.073, 14.97], [5.934, 8.923, 24.78], [5.607, 3.668, 22.962], [1.07, 10.596, 17.383], [9.232, 1.933, 21.12], [4.33, 8.952, 21.162], [8.379, 3.776, 20.669], [3.083, 7.171, 22.764], [6.584, 10.926, 20.086], [5.609, 7.171, 22.966], [4.492, 1.919, 23.252], [0.684, 5.422, 24.778], [10.037, 7.243, 19.205], [8.332, 10.67, 22.769], [7.08, 10.67, 24.352], [9.743, 5.42, 23.253], [8.375, 8.92, 24.726], [7.941, 3.855, 17.16], [0.684, 8.917, 24.778], [5.655, 5.234, 19.362], [0.644, 8.595, 18.263], [10.254, 2.194, 13.097], [9.603, 8.834, 16.898], [4.387, 5.378, 21.141], [6.285, 4.872, 17.513], [8.331, 7.17, 22.77], [0.359, 7.169, 22.958], [5.933, 5.42, 24.777], [7.454, 5.752, 20.042], [9.666, 8.999, 21.21], [4.496, 5.419, 23.248], [5.931, 1.919, 24.778], [3.078, 3.665, 22.765], [3.124, 1.921, 24.728], [4.798, 7.166, 19.222], [8.329, 3.673, 22.768], [2.104, 8.629, 19.79], [5.611, 10.671, 22.959], [7.392, 8.594, 20.23], [0.396, 5.216, 18.56], [1.284, 0.726, 19.953], [8.076, 10.566, 16.963], [9.964, 7.066, 15.664], [0.519, 2.958, 16.872], [7.428, 1.84, 12.591], [4.818, 7.276, 16.061], [7.366, 5.118, 13.022], [2.254, 6.548, 12.705], [3.95, 3.165, 15.493], [1.307, 3.309, 19.546], [9.263, 5.42, 16.955], [6.515, 3.453, 20.143], [5.395, 1.924, 18.986], [1.181, 9.163, 15.021]]}, "run_times": ["melt and quench of 2 cells with the learned potential PET-MAD, 64 runs (160 atoms): 2,176 to 5,678 s each on 4 vCPUs (AMD EPYC, Intel Xeon).", "r²SCAN relaxation in VASP, 126 runs (160 atoms): 1,190 to 7,216 s each on 16 vCPUs (AMD EPYC, Intel Xeon).", "HSE06 single point in VASP, 4 runs (160 atoms): 1,273 to 1,780 s each on 16 vCPUs (AMD EPYC, Intel Xeon)."]}